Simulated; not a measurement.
{"formula": "NaLiZn2Cl6", "space_group": "C2/c", "property": "orbital make-up of the electronic states", "method": {"name": "r²SCAN+rVV10, with Löwdin's projections of the states", "program": "our DFT code", "known_error": "In our tests on 61 crystals, our DFT code and VASP agreed within 0.05 eV on a centre and 1 point on a share nine times in ten, but another choice of orbitals often changes a share by 10 to 60% of itself, and typically moves a centre by 0.1 eV, or by 0.3 for an early metal's d and 0.7 for a metal's p."}, "notes": ["Our DFT code projects the states on free atoms' orbitals, made orthogonal by Löwdin's method, and our own script averages over energy, so counts and shares are approximate.", "A shell's centre is the mean energy of the middle 80% of its filled states, over all its element's atoms, and its marks are the means around their 10% and 90% points. Its count includes its share of the bonds, so a formally empty shell has one too.", "In our tests against measurement (in arXiv:1505.05245 and arXiv:2007.11150), r²SCAN put the d states of Zn and Cd 1.6 to 3.2 eV too high.", "Energies are from the valence-band top, and states are counted down to −17 eV. A shell may have gaps between its marks, so its centre is a mean and needn't be a level. Weight in a distant band can pull a mark far out, and the centre too.", "The shares of the highest filled and the lowest empty state are means over any states that are degenerate with them. Those within 0.3 eV can differ, since a flatter band nearby can outweigh that state.", "The remaining notes are on the crystal's structure and ground state.", "The gap of a halide in r²SCAN+rVV10 is typically 25 to 35% too narrow, by our tests."], "caution": "Some of these results are doubtful; see the notes after them.", "structure": {"cell": {"a": 12.234, "b": 11.495, "c": 6.477, "beta": 100.4}, "sites": [["Na", "4e", 0, 0.0928, 0.25], ["Li", "4e", 0, 0.7374, 0.25], ["Zn", "8f", 0.1914, 0.4108, 0.2875], ["Cl", "8f", 0.1216, 0.0936, 0.6429], ["Cl", "8f", 0.1198, 0.2589, 0.0992], ["Cl", "8f", 0.1321, 0.4203, 0.6078]], "relaxed_in": "r²SCAN+rVV10", "starting_structure": "a calculated one from the Alexandria database"}, "values": {"filled_shells": {"Zn 3d": {"electrons_per_atom": 10.0, "centre_eV": -5.13, "lower_mark_eV": -5.4, "upper_mark_eV": -3.7}, "Cl 3p": {"electrons_per_atom": 5.7, "centre_eV": -1.61, "lower_mark_eV": -3.9, "upper_mark_eV": -0.5}}, "shares_within_0.3_eV_of_the_valence_band_top_percent": {"Cl 3p": 96, "Zn 3d": 3, "the rest": 1}, "shares_within_0.3_eV_of_the_conduction_band_bottom_percent": {"Cl 3p": 12, "the rest": 88}, "shares_of_the_highest_filled_state_percent": {"Cl 3p": 96, "Zn 3d": 3}, "shares_of_the_lowest_empty_state_percent": {"Cl 3p": 9, "the rest": 91}}, "ground_state": {"method": "r²SCAN+rVV10", "program": "our DFT code", "energy_above_hull_meV_per_atom": 14, "magnetic_order": "none"}, "notes_on_the_results": {"notes": ["The rest of the states lies in shells that aren't named, such as most elements' outer s, or in no orbital, as between the atoms. At the conduction-band bottom it is so large that the named shells are a poor description. Most metals' empty p shells aren't projected on, so their neighbours' counts and shares take in part of that weight.", "The remaining notes are on the crystal's structure and ground state.", "The crystal's relaxation moved far from the starting structure."]}, "run_times": {"this_property": ["Our DFT code, r²SCAN+rVV10 single point with density of states (20 atoms, 36 k-points, 441-point k-mesh for the density of states): 54 s on 16 vCPUs (Intel Xeon)."]}}